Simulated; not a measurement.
{"material": "Ir on BAs(001)", "family": "semiconductors under one contact", "design": {"semiconductor": "BAs", "face": "(001)", "contact": "Ir"}, "name": "Ir on BAs(001)", "semiconductor": "BAs", "semiconductor_face": "(001)", "contact": "Ir", "contact_structure": "fcc", "contact_space_group": "Fm-3m", "spin": "none, so any magnetic order is left out", "terminating_element": null, "segregated_element": null, "method": "Periodic cells of alternating semiconductor and contact, each with two interfaces and its own orientation of the contact, which takes the strain. The learned potential PET-MAD chose each cell's endings and arrangement. Our DFT code then relaxed all but the semiconductor's middle in r²SCAN (PAW, 480 eV). A barrier joins r²SCAN's Fermi level to the bulk's HSE06 band edges through the electrostatic potential in that middle, with spin–orbit coupling in the valence edge. It and the interface energy are means of the cell's two interfaces. The interface energy is against the bulk semiconductor and the strained contact, whose strain energy is the learned potential's, at the chemical potentials given, which are in the middle of any range that is left free, and against the pure element for any added atoms. That with no reservoir has each cell at the potentials that favour it least, of those that the two crystals allow. A relaxation has settled once its forces are under 0.12 eV/Å and the next step promises under 0.03 eV, or once they are under 0.35 eV/Å and two steps have gained under 0.03 eV.", "check_against_measurements": {"summary": "The calculated electron barriers were compared with 84 published values, for cleanly laid metals and a few silicides on 16 semiconductors, and their difference between two semiconductors under one contact was 0.42 eV off (root mean square), or 0.38 eV without two partly finished cases. Diamond, SiC, GaN and ZnO were then set aside, as their barriers had been 0.6 to 1.2 eV off in separate checks of changing the contact, and on the other eleven it was 0.30 eV off, against 0.58 eV for predicting none, with barriers that were 0.16 eV too low on average, and nearly 0.4 eV on ZnS, ZnTe and CdTe. The difference between two contacts on one III–V crystal was worse than predicting none, and so was that between two nitrides or other such compounds on Si or Ge. On Ge, counting a later comparison, six of the seven contacts that were calculated under 0.35 eV measure 0.49 to 0.60. The ordered alloys, InAs, GaSb, AlSb, AlP, BP, BAs, BeTe, CdSe, the polar faces of CdS, compound contacts on any of these but Si and Ge, hole barriers, interface energies and the effect of changing the face are unchecked.", "properties": {"electron barrier": {"bar": "missed, with an error in a change of 0.42 eV, against a bar of 0.40 and 1.50 for predicting no change, once two partly finished cases are counted", "least_change_taken_as_resolved": "0.45 eV"}}, "failed": {"a barrier's change between two contacts on one III–V crystal": "an error in a change of 0.22 eV, against a bar of 0.40 and 0.17 for predicting no change", "a barrier's change between two nitrides or other such compounds on Si or Ge": "an error in a change of 0.36 eV, against a bar of 0.40 and 0.26 for predicting no change"}}, "notes": ["arsenic's chemical potential is against its layers as r²SCAN relaxed them, which lie much further apart than in grey arsenic", "every interface is clean and at 0 K; the search lets the outer 3 to 4 Å of each crystal mix, which for a reactive metal can take up most or all of the contact, as that may be only 11 Å thick", "the search is short and can miss the lowest arrangement, and the barriers have no image lowering or band bending", "the k-mesh is shifted to leave out the zone's centre, so states at a band's very edge aren't sampled; a negative barrier means that the Fermi level lies in the band, and its size is rough", "VASP supplied the band edges' small steps from the k-mesh to the true extrema, and the spin–orbit shift"], "caution": "Some of these results are doubtful; see the notes after them.", "electron_barrier_eV": 1.24, "hole_barrier_eV": 0.52, "hse06_band_gap_eV": 1.76, "interface_energy_J_per_m2": 1.33, "interface_energy_with_no_reservoir_J_per_m2": 1.38, "values_are": "means over the cells", "cells_without_a_result": 0, "barrier_standard_error_eV": 0.1, "barrier_standard_error_is": "from the 0.14 eV by which such a contact's cells usually scatter", "chemical_potentials_against_the_elements_eV": {"B": -0.1, "As": -0.1, "Ir": 0.0}, "cells": [{"contact_face": "(100)", "contact_strains_percent": [-1.6, -1.6], "area_angstrom2": 57.3, "formula": "As50B51Ir56", "electron_barrier_eV": 1.3, "hole_barrier_eV": 0.47, "interface_energy_J_per_m2": 1.38, "k_mesh": [4, 4, 1], "largest_force_eV_per_angstrom": 0.037, "relaxation_settled": true, "thickest_mixed_layer_angstrom": 1.0, "contact_atoms": 56, "contact_atoms_over_3.6_angstrom_from_the_semiconductors": 27, "structure_from_the_learned_potential": {"lattice_angstrom": [[3.384, 6.769, 0.0], [-6.769, 3.384, 0.0], [-1.738, -2.736, 38.265]], "species": ["Ir", "Ir", "Ir", "Ir", "Ir", "Ir", "Ir", "Ir", "Ir", "Ir", "Ir", "Ir", "Ir", "Ir", "B", "Ir", "Ir", "As", "As", "As", "As", "As", "B", "B", "B", "B", "B", "As", "As", "As", "As", "As", "B", "B", "B", "B", "B", "As", "As", "As", "As", "As", "B", "B", "B", "B", "B", "As", "As", "As", "As", "As", "B", "B", "B", "B", "B", "As", "As", "As", "As", "As", "B", "B", "B", "B", "B", "As", "As", "As", "As", "As", "B", "B", "B", "B", "B", "As", "As", "As", "As", "As", "B", "B", "B", "B", "B", "As", "As", "As", "As", "As", "B", "B", "B", "B", "B", "As", "As", "As", "As", "As", "B", "B", "B", "B", "B", "As", "As", "As", "As", "As", "B", "B", "B", "Ir", "Ir", "Ir", "Ir", "B", "Ir", "B", "Ir", "Ir", "Ir", "Ir", "Ir", "Ir", "Ir", "Ir", "Ir", "Ir", "Ir", "Ir", "Ir", "Ir", "Ir", "Ir", "Ir", "Ir", "Ir", "Ir", "Ir", "Ir", "Ir", "Ir", "Ir", "Ir", "Ir", "Ir", "Ir", "Ir", "Ir", "Ir", "Ir", "Ir", "Ir"], "cartesian_positions_angstrom": [[-1.696, 5.076, -15.568], [-0.003, 8.46, -15.51], [3.381, 6.768, -15.498], [1.689, 3.384, -15.492], [-2.573, 7.645, -15.494], [-0.82, 2.51, -15.493], [-4.25, 4.228, -15.476], [0.858, 5.923, -15.485], [-3.378, 5.944, -13.705], [-0.01, 4.21, -13.705], [-2.472, 3.458, -13.576], [-0.918, 6.694, -13.575], [-1.81, 9.311, -13.521], [-1.576, 0.846, -13.525], [-0.0, 8.459, -13.238], [2.398, 5.036, -13.143], [-5.78, 5.123, -13.14], [1.695, 3.387, -11.48], [-5.166, 3.525, -11.361], [1.781, 6.634, -11.363], [-1.74, 3.837, -11.3], [-1.638, 6.319, -11.298], [-3.383, 6.714, -10.191], [0.002, 3.443, -10.191], [0.056, 6.686, -10.163], [-3.44, 3.471, -10.165], [3.384, 6.771, -10.125], [0.002, 8.464, -9.057], [-3.365, 8.433, -8.996], [-0.016, 1.726, -8.996], [-3.427, 5.092, -8.914], [0.045, 5.065, -8.913], [-1.674, 8.447, -7.806], [-1.708, 1.711, -7.806], [-1.692, 5.078, -7.76], [1.729, 5.06, -7.749], [-5.113, 5.098, -7.75], [-5.084, 3.378, -6.595], [1.702, 6.779, -6.594], [-1.701, 3.384, -6.58], [-1.682, 6.774, -6.58], [1.693, 3.387, -6.551], [0.009, 6.772, -5.389], [-3.393, 3.384, -5.389], [-3.376, 6.769, -5.376], [-6.768, 3.386, -5.388], [-0.008, 3.387, -5.376], [-3.384, 1.694, -4.19], [-3.382, 5.076, -4.188], [-3.385, 8.464, -4.187], [0.002, 1.692, -4.187], [-0.002, 5.081, -4.188], [1.692, 5.077, -2.992], [-1.692, 1.692, -2.992], [-1.692, 5.077, -2.992], [-1.692, 8.461, -2.992], [-5.077, 5.077, -2.992], [1.692, 6.769, -1.795], [-1.692, 3.384, -1.795], [-1.692, 6.769, -1.795], [-5.077, 3.384, -1.795], [1.692, 3.384, -1.795], [-3.384, 6.769, -0.598], [-6.769, 3.384, -0.598], [0.0, 3.384, -0.598], [0.0, 6.769, -0.598], [-3.384, 3.384, -0.598], [-3.384, 8.461, 0.598], [0.0, 1.692, 0.598], [0.0, 5.077, 0.598], [-3.384, 1.692, 0.598], [-3.384, 5.077, 0.598], [-1.692, 5.077, 1.795], [-1.692, 8.461, 1.795], [-5.077, 5.077, 1.795], [1.692, 5.077, 1.795], [-1.692, 1.692, 1.795], [-1.692, 6.769, 2.992], [-5.077, 3.384, 2.992], [-5.077, 6.769, 2.992], [1.692, 6.769, 2.992], [-1.692, 3.384, 2.992], [0.002, 3.385, 4.183], [-0.005, 6.776, 4.192], [-3.386, 3.386, 4.185], [-3.381, 6.763, 4.193], [-3.386, 10.143, 4.183], [-0.006, 5.081, 5.384], [-3.392, 1.709, 5.389], [-3.381, 5.068, 5.391], [-3.376, 8.452, 5.394], [-0.001, 1.684, 5.36], [-1.684, 1.723, 6.552], [-5.091, 5.041, 6.556], [1.69, 5.074, 6.569], [-1.69, 5.073, 6.599], [-1.69, 8.46, 6.615], [1.705, 6.816, 7.72], [1.656, 3.337, 7.721], [-1.674, 3.379, 7.81], [-1.68, 6.759, 7.813], [-5.088, 3.391, 7.828], [-3.452, 6.749, 8.899], [0.075, 6.757, 8.96], [-0.046, 0.054, 9.004], [-3.372, 3.368, 9.004], [0.026, 3.372, 9.023], [-3.787, 8.457, 9.984], [-3.33, 5.091, 10.119], [0.43, 5.067, 10.148], [0.029, 8.406, 10.184], [-0.13, 1.746, 10.335], [-2.017, 5.627, 11.599], [-2.93, 8.52, 11.799], [-4.35, 4.785, 11.898], [-1.882, 1.736, 12.061], [-1.122, 7.55, 12.103], [-0.203, 5.034, 12.511], [0.617, 2.175, 12.665], [1.483, 3.958, 12.865], [-3.406, 6.566, 12.997], [0.67, 6.916, 13.056], [-5.166, 3.161, 13.045], [-2.629, 4.055, 13.06], [2.444, 5.798, 13.162], [-3.44, 2.309, 14.912], [-0.87, 3.155, 14.9], [-1.703, 5.714, 14.939], [-4.289, 4.885, 14.974], [-0.024, 0.668, 14.995], [-2.565, 8.24, 15.027], [1.625, 4.032, 15.057], [0.775, 6.606, 15.107], [-3.432, 6.565, 16.93], [-2.593, 4.03, 16.878], [-0.063, 4.857, 16.911], [0.806, 2.344, 16.91], [-5.12, 3.183, 16.908], [-0.914, 7.414, 16.913], [-1.725, 1.516, 16.877], [2.512, 5.722, 16.949], [-4.281, 4.873, 18.875], [-3.437, 2.351, 18.837], [-0.905, 3.184, 18.856], [-0.043, 0.64, 18.871], [-2.581, 8.261, 18.888], [-1.749, 5.716, 18.839], [0.799, 6.579, 18.851], [1.646, 4.036, 18.902], [-5.139, 3.174, 20.826], [-0.892, 7.409, 20.803], [-1.732, 1.503, 20.814], [2.473, 5.726, 20.856], [-3.42, 6.574, 20.828], [-2.588, 4.038, 20.805], [-0.06, 4.879, 20.822], [0.807, 2.34, 20.836]]}, "structure_relaxed_in_r2scan": {"lattice_angstrom": [[3.384, 6.769, 0.0], [-6.769, 3.384, 0.0], [-1.725, -2.74, 38.276]], "species": ["Ir", "Ir", "Ir", "Ir", "Ir", "Ir", "Ir", "Ir", "Ir", "Ir", "Ir", "Ir", "Ir", "Ir", "B", "Ir", "Ir", "As", "As", "As", "As", "As", "B", "B", "B", "B", "B", "As", "As", "As", "As", "As", "B", "B", "B", "B", "B", "As", "As", "As", "As", "As", "B", "B", "B", "B", "B", "As", "As", "As", "As", "As", "B", "B", "B", "B", "B", "As", "As", "As", "As", "As", "B", "B", "B", "B", "B", "As", "As", "As", "As", "As", "B", "B", "B", "B", "B", "As", "As", "As", "As", "As", "B", "B", "B", "B", "B", "As", "As", "As", "As", "As", "B", "B", "B", "B", "B", "As", "As", "As", "As", "As", "B", "B", "B", "B", "B", "As", "As", "As", "As", "As", "B", "B", "B", "Ir", "Ir", "Ir", "Ir", "B", "Ir", "B", "Ir", "Ir", "Ir", "Ir", "Ir", "Ir", "Ir", "Ir", "Ir", "Ir", "Ir", "Ir", "Ir", "Ir", "Ir", "Ir", "Ir", "Ir", "Ir", "Ir", "Ir", "Ir", "Ir", "Ir", "Ir", "Ir", "Ir", "Ir", "Ir", "Ir", "Ir", "Ir", "Ir", "Ir", "Ir"], "cartesian_positions_angstrom": [[-1.692, 5.079, -15.566], [-0.001, 8.452, -15.552], [3.385, 6.766, -15.525], [1.689, 3.378, -15.532], [-2.58, 7.653, -15.514], [-0.817, 2.501, -15.521], [-4.231, 4.229, -15.51], [0.847, 5.91, -15.522], [-3.387, 5.945, -13.732], [-0.003, 4.203, -13.732], [-2.486, 3.468, -13.563], [-0.906, 6.681, -13.559], [-1.819, 9.305, -13.531], [-1.563, 0.845, -13.545], [-0.002, 8.456, -13.235], [2.406, 5.008, -13.136], [-5.791, 5.147, -13.141], [1.694, 3.384, -11.464], [-5.165, 3.527, -11.366], [1.779, 6.632, -11.368], [-1.744, 3.834, -11.283], [-1.636, 6.315, -11.282], [-3.392, 6.707, -10.194], [0.01, 3.445, -10.193], [0.06, 6.685, -10.166], [-3.442, 3.469, -10.167], [3.384, 6.771, -10.13], [0.0, 8.461, -9.048], [-3.372, 8.428, -8.993], [-0.012, 1.725, -8.992], [-3.425, 5.09, -8.906], [0.042, 5.064, -8.906], [-1.678, 8.443, -7.805], [-1.706, 1.712, -7.805], [-1.691, 5.077, -7.751], [1.728, 5.057, -7.745], [-5.111, 5.096, -7.745], [-5.085, 3.376, -6.593], [1.701, 6.778, -6.593], [-1.699, 3.381, -6.575], [-1.685, 6.772, -6.576], [1.693, 3.384, -6.545], [0.008, 6.771, -5.387], [-3.392, 3.382, -5.387], [-3.378, 6.768, -5.372], [-6.769, 3.385, -5.387], [-0.006, 3.386, -5.372], [-3.384, 1.692, -4.189], [-3.383, 5.074, -4.185], [-3.386, 8.463, -4.186], [0.001, 1.691, -4.186], [-0.001, 5.08, -4.186], [1.692, 5.077, -2.992], [-1.692, 1.692, -2.992], [-1.692, 5.077, -2.992], [-1.692, 8.461, -2.992], [-5.077, 5.077, -2.992], [1.692, 6.769, -1.795], [-1.692, 3.384, -1.795], [-1.692, 6.769, -1.795], [-5.077, 3.384, -1.795], [1.692, 3.384, -1.795], [-3.384, 6.769, -0.598], [-6.769, 3.384, -0.598], [0.0, 3.384, -0.598], [0.0, 6.769, -0.598], [-3.384, 3.384, -0.598], [-3.384, 8.461, 0.598], [0.0, 1.692, 0.598], [0.0, 5.077, 0.598], [-3.384, 1.692, 0.598], [-3.384, 5.077, 0.598], [-1.692, 5.077, 1.795], [-1.692, 8.461, 1.795], [-5.077, 5.077, 1.795], [1.692, 5.077, 1.795], [-1.692, 1.692, 1.795], [-1.692, 6.769, 2.992], [-5.077, 3.384, 2.992], [-5.077, 6.769, 2.992], [1.692, 6.769, 2.992], [-1.692, 3.384, 2.992], [0.004, 3.389, 4.182], [-0.005, 6.778, 4.191], [-3.386, 3.388, 4.184], [-3.382, 6.763, 4.191], [-3.387, 10.145, 4.182], [-0.008, 5.084, 5.384], [-3.394, 1.71, 5.387], [-3.382, 5.068, 5.388], [-3.382, 8.452, 5.389], [-0.002, 1.688, 5.357], [-1.684, 1.726, 6.548], [-5.092, 5.048, 6.553], [1.688, 5.077, 6.569], [-1.693, 5.076, 6.601], [-1.696, 8.462, 6.606], [1.704, 6.825, 7.719], [1.652, 3.34, 7.721], [-1.68, 3.377, 7.806], [-1.688, 6.764, 7.803], [-5.094, 3.393, 7.812], [-3.454, 6.758, 8.897], [0.069, 6.76, 8.958], [-0.036, 0.068, 9.006], [-3.387, 3.365, 8.99], [0.018, 3.37, 9.035], [-3.773, 8.471, 9.979], [-3.36, 5.085, 10.1], [0.434, 5.075, 10.138], [0.012, 8.406, 10.166], [-0.111, 1.748, 10.363], [-2.041, 5.596, 11.58], [-2.938, 8.528, 11.797], [-4.338, 4.809, 11.9], [-1.912, 1.763, 12.063], [-1.141, 7.544, 12.057], [-0.196, 5.069, 12.514], [0.581, 2.178, 12.731], [1.486, 3.956, 12.828], [-3.407, 6.576, 13.011], [0.657, 6.94, 13.052], [-5.151, 3.169, 13.034], [-2.624, 4.09, 13.094], [2.458, 5.809, 13.173], [-3.414, 2.291, 14.895], [-0.87, 3.149, 14.971], [-1.693, 5.717, 14.978], [-4.261, 4.869, 15.0], [-0.016, 0.659, 15.017], [-2.559, 8.249, 15.05], [1.632, 4.016, 15.05], [0.784, 6.595, 15.109], [-3.41, 6.561, 16.937], [-2.575, 4.017, 16.89], [-0.049, 4.856, 16.93], [0.826, 2.338, 16.902], [-5.1, 3.18, 16.918], [-0.89, 7.414, 16.913], [-1.715, 1.502, 16.885], [2.521, 5.705, 16.936], [-4.27, 4.872, 18.871], [-3.422, 2.346, 18.837], [-0.887, 3.176, 18.849], [-0.028, 0.631, 18.868], [-2.568, 8.248, 18.889], [-1.732, 5.712, 18.853], [0.816, 6.574, 18.84], [1.652, 4.029, 18.91], [-5.12, 3.164, 20.834], [-0.874, 7.404, 20.827], [-1.723, 1.488, 20.829], [2.494, 5.716, 20.848], [-3.409, 6.566, 20.828], [-2.584, 4.032, 20.825], [-0.041, 4.868, 20.833], [0.813, 2.337, 20.838]]}}, {"contact_face": "(111)", "contact_strains_percent": [5.6, 1.7], "area_angstrom2": 68.7, "formula": "As54B48Ir70", "electron_barrier_eV": 1.18, "hole_barrier_eV": 0.58, "interface_energy_J_per_m2": 1.28, "k_mesh": [4, 4, 1], "largest_force_eV_per_angstrom": 0.076, "relaxation_settled": true, "thickest_mixed_layer_angstrom": 0.0, "contact_atoms": 70, "contact_atoms_over_3.6_angstrom_from_the_semiconductors": 50, "structure_from_the_learned_potential": {"lattice_angstrom": [[3.384, 6.769, 0.0], [-6.769, 6.769, 0.0], [-2.321, -2.418, 36.319]], "species": ["Ir", "Ir", "Ir", "Ir", "Ir", "Ir", "Ir", "Ir", "Ir", "Ir", "Ir", "Ir", "Ir", "Ir", "Ir", "Ir", "Ir", "Ir", "Ir", "Ir", "As", "As", "As", "As", "As", "As", "B", "B", "B", "B", "B", "B", "As", "As", "As", "As", "As", "As", "B", "B", "B", "B", "B", "B", "As", "As", "As", "As", "As", "As", "B", "B", "B", "B", "B", "B", "As", "As", "As", "As", "As", "As", "B", "B", "B", "B", "B", "B", "As", "As", "As", "As", "As", "As", "B", "B", "B", "B", "B", "B", "As", "As", "As", "As", "As", "As", "B", "B", "B", "B", "B", "B", "As", "As", "As", "As", "As", "As", "B", "B", "B", "B", "B", "B", "As", "As", "As", "As", "As", "As", "B", "B", "B", "B", "B", "B", "As", "As", "As", "As", "As", "As", "Ir", "Ir", "Ir", "Ir", "Ir", "Ir", "Ir", "Ir", "Ir", "Ir", "Ir", "Ir", "Ir", "Ir", "Ir", "Ir", "Ir", "Ir", "Ir", "Ir", "Ir", "Ir", "Ir", "Ir", "Ir", "Ir", "Ir", "Ir", "Ir", "Ir", "Ir", "Ir", "Ir", "Ir", "Ir", "Ir", "Ir", "Ir", "Ir", "Ir", "Ir", "Ir", "Ir", "Ir", "Ir", "Ir", "Ir", "Ir", "Ir", "Ir"], "cartesian_positions_angstrom": [[-6.199, 6.191, -13.273], [-2.814, 2.806, -13.273], [-3.47, 5.566, -13.224], [-0.085, 2.181, -13.224], [1.175, 6.833, -13.214], [-2.21, 10.218, -13.214], [1.864, 4.155, -13.131], [-1.52, 7.539, -13.131], [-0.788, 4.881, -13.138], [-4.173, 8.266, -13.138], [-1.678, 1.694, -11.155], [-5.062, 5.078, -11.155], [2.461, 5.819, -11.085], [-0.924, 9.204, -11.085], [-5.821, 7.728, -11.087], [-2.436, 4.343, -11.087], [-3.133, 7.033, -10.817], [0.251, 3.648, -10.817], [-0.237, 6.529, -10.812], [-3.622, 9.913, -10.812], [-3.303, 5.263, -9.02], [0.081, 1.878, -9.02], [-3.465, 11.667, -9.006], [-0.081, 8.283, -9.006], [0.003, 5.083, -8.903], [-3.381, 8.468, -8.903], [-1.692, 11.847, -7.862], [1.692, 8.462, -7.861], [-1.682, 5.1, -7.733], [-5.067, 8.485, -7.733], [1.684, 5.055, -7.728], [-1.7, 8.44, -7.727], [-5.098, 6.759, -6.607], [-1.714, 3.375, -6.606], [1.716, 6.782, -6.605], [-1.668, 10.168, -6.605], [1.692, 3.385, -6.531], [-1.693, 6.769, -6.531], [-6.768, 6.77, -5.385], [-0.018, 3.375, -5.379], [0.018, 6.779, -5.379], [-3.384, 3.385, -5.385], [-3.403, 6.76, -5.379], [-3.366, 10.163, -5.379], [-0.002, 1.688, -4.185], [0.0, 5.077, -4.19], [0.003, 8.466, -4.186], [-3.386, 5.073, -4.186], [-3.384, 8.462, -4.19], [-3.381, 11.851, -4.186], [-5.077, 5.077, -2.992], [-5.077, 8.461, -2.992], [1.692, 5.077, -2.992], [-1.692, 1.692, -2.992], [-1.692, 5.077, -2.992], [-1.692, 8.461, -2.992], [-5.077, 6.769, -1.795], [-5.077, 10.154, -1.795], [1.692, 6.769, -1.795], [-1.692, 3.384, -1.795], [-1.692, 6.769, -1.795], [-1.692, 10.154, -1.795], [-3.384, 3.384, -0.598], [-3.384, 6.769, -0.598], [-3.384, 10.154, -0.598], [-6.769, 6.769, -0.598], [0.0, 3.384, -0.598], [0.0, 6.769, -0.598], [-3.384, 5.077, 0.598], [-3.384, 8.461, 0.598], [-3.384, 11.846, 0.598], [0.0, 1.692, 0.598], [0.0, 5.077, 0.598], [0.0, 8.461, 0.598], [-1.692, 1.692, 1.795], [-1.692, 5.077, 1.795], [-1.692, 8.461, 1.795], [-5.077, 5.077, 1.795], [-5.077, 8.461, 1.795], [1.692, 5.077, 1.795], [-1.692, 3.384, 2.992], [-1.692, 6.769, 2.992], [-1.692, 10.154, 2.992], [-5.077, 6.769, 2.992], [-5.077, 10.154, 2.992], [1.692, 6.769, 2.992], [-6.772, 6.767, 4.187], [-0.001, 3.384, 4.184], [0.002, 6.767, 4.187], [-3.388, 3.382, 4.187], [-3.385, 6.769, 4.184], [-3.382, 10.152, 4.187], [0.003, 1.693, 5.379], [-0.004, 5.074, 5.381], [-0.001, 8.46, 5.386], [-3.382, 5.078, 5.379], [-3.388, 8.459, 5.381], [-3.385, 11.844, 5.386], [-1.702, 8.44, 6.574], [-5.068, 5.093, 6.573], [-1.684, 1.708, 6.573], [1.682, 5.054, 6.574], [-1.694, 5.076, 6.579], [-5.078, 8.46, 6.579], [-1.694, 10.15, 7.723], [1.69, 6.765, 7.723], [-1.682, 3.405, 7.798], [-5.066, 6.79, 7.798], [-1.705, 6.746, 7.803], [-5.089, 10.13, 7.803], [3.36, 6.756, 8.918], [-0.025, 10.14, 8.919], [0.021, 6.772, 8.925], [-3.363, 10.157, 8.926], [-3.386, 6.763, 9.057], [-0.002, 3.379, 9.056], [-3.378, 11.844, 10.093], [0.006, 8.459, 10.093], [-0.179, 1.602, 10.194], [-3.563, 4.986, 10.194], [-3.199, 8.541, 10.212], [0.185, 5.156, 10.212], [-1.932, 11.617, 12.0], [1.452, 8.233, 12.0], [1.953, 5.326, 12.006], [-1.432, 8.711, 12.006], [-0.734, 6.029, 12.28], [-4.119, 9.414, 12.28], [-2.644, 4.158, 12.279], [-6.028, 7.543, 12.279], [-3.387, 6.788, 12.352], [-0.002, 3.404, 12.352], [-0.925, 10.321, 14.319], [2.46, 6.937, 14.319], [-0.202, 7.671, 14.337], [-3.586, 11.056, 14.337], [-5.017, 6.25, 14.401], [-1.632, 2.865, 14.401], [-2.901, 8.38, 14.422], [0.484, 4.995, 14.422], [1.115, 2.271, 14.465], [-2.27, 5.656, 14.465], [0.925, 6.532, 16.552], [0.235, 9.223, 16.561], [-2.459, 9.916, 16.552], [-1.138, 4.491, 16.564], [-3.838, 5.145, 16.573], [-3.149, 12.607, 16.561], [-1.794, 7.222, 16.563], [-4.522, 7.876, 16.564], [-0.454, 1.76, 16.573], [1.59, 3.837, 16.563], [1.364, 8.092, 18.754], [-2.682, 4.018, 18.746], [-2.021, 11.477, 18.754], [-0.656, 6.079, 18.765], [-3.354, 6.743, 18.746], [-6.067, 7.403, 18.746], [-1.348, 8.788, 18.768], [-4.041, 9.464, 18.765], [0.031, 3.358, 18.746], [2.037, 5.403, 18.768], [-1.558, 2.899, 20.945], [-2.254, 5.582, 20.93], [-4.942, 6.283, 20.945], [-0.184, 7.645, 20.958], [-2.913, 8.288, 20.949], [-5.639, 8.967, 20.93], [-0.871, 10.366, 20.965], [-3.568, 11.03, 20.958], [0.472, 4.904, 20.949], [2.514, 6.981, 20.965]]}, "structure_relaxed_in_r2scan": {"lattice_angstrom": [[3.384, 6.769, 0.0], [-6.769, 6.769, 0.0], [-2.282, -2.422, 36.249]], "species": ["Ir", "Ir", "Ir", "Ir", "Ir", "Ir", "Ir", "Ir", "Ir", "Ir", "Ir", "Ir", "Ir", "Ir", "Ir", "Ir", "Ir", "Ir", "Ir", "Ir", "As", "As", "As", "As", "As", "As", "B", "B", "B", "B", "B", "B", "As", "As", "As", "As", "As", "As", "B", "B", "B", "B", "B", "B", "As", "As", "As", "As", "As", "As", "B", "B", "B", "B", "B", "B", "As", "As", "As", "As", "As", "As", "B", "B", "B", "B", "B", "B", "As", "As", "As", "As", "As", "As", "B", "B", "B", "B", "B", "B", "As", "As", "As", "As", "As", "As", "B", "B", "B", "B", "B", "B", "As", "As", "As", "As", "As", "As", "B", "B", "B", "B", "B", "B", "As", "As", "As", "As", "As", "As", "B", "B", "B", "B", "B", "B", "As", "As", "As", "As", "As", "As", "Ir", "Ir", "Ir", "Ir", "Ir", "Ir", "Ir", "Ir", "Ir", "Ir", "Ir", "Ir", "Ir", "Ir", "Ir", "Ir", "Ir", "Ir", "Ir", "Ir", "Ir", "Ir", "Ir", "Ir", "Ir", "Ir", "Ir", "Ir", "Ir", "Ir", "Ir", "Ir", "Ir", "Ir", "Ir", "Ir", "Ir", "Ir", "Ir", "Ir", "Ir", "Ir", "Ir", "Ir", "Ir", "Ir", "Ir", "Ir", "Ir", "Ir"], "cartesian_positions_angstrom": [[-6.192, 6.186, -13.247], [-2.808, 2.801, -13.247], [-3.505, 5.558, -13.208], [-0.12, 2.173, -13.208], [1.199, 6.867, -13.196], [-2.186, 10.251, -13.196], [1.869, 4.151, -13.127], [-1.515, 7.536, -13.127], [-0.804, 4.864, -13.122], [-4.189, 8.248, -13.122], [-1.694, 1.688, -11.122], [-5.079, 5.072, -11.122], [2.434, 5.81, -11.092], [-0.95, 9.194, -11.092], [-5.846, 7.731, -11.096], [-2.462, 4.347, -11.096], [-3.153, 7.024, -10.813], [0.232, 3.64, -10.813], [-0.256, 6.523, -10.807], [-3.64, 9.908, -10.807], [-3.284, 5.26, -9.019], [0.1, 1.875, -9.019], [-3.475, 11.67, -9.02], [-0.09, 8.285, -9.02], [0.009, 5.074, -8.904], [-3.376, 8.458, -8.904], [-1.689, 11.848, -7.886], [1.695, 8.463, -7.886], [-1.674, 5.106, -7.73], [-5.059, 8.49, -7.73], [1.684, 5.047, -7.727], [-1.7, 8.432, -7.727], [-5.095, 6.76, -6.608], [-1.711, 3.375, -6.608], [1.717, 6.78, -6.61], [-1.668, 10.165, -6.61], [1.695, 3.384, -6.524], [-1.689, 6.768, -6.524], [-6.767, 6.77, -5.389], [-0.016, 3.372, -5.378], [0.021, 6.782, -5.378], [-3.382, 3.386, -5.389], [-3.401, 6.756, -5.378], [-3.364, 10.166, -5.378], [-0.003, 1.687, -4.185], [0.001, 5.077, -4.191], [0.004, 8.466, -4.186], [-3.387, 5.072, -4.185], [-3.384, 8.461, -4.191], [-3.38, 11.851, -4.186], [-5.077, 5.077, -2.992], [-5.077, 8.461, -2.992], [1.692, 5.077, -2.992], [-1.692, 1.692, -2.992], [-1.692, 5.077, -2.992], [-1.692, 8.461, -2.992], [-5.077, 6.769, -1.795], [-5.077, 10.154, -1.795], [1.692, 6.769, -1.795], [-1.692, 3.384, -1.795], [-1.692, 6.769, -1.795], [-1.692, 10.154, -1.795], [-3.384, 3.384, -0.598], [-3.384, 6.769, -0.598], [-3.384, 10.154, -0.598], [-6.769, 6.769, -0.598], [0.0, 3.384, -0.598], [0.0, 6.769, -0.598], [-3.384, 5.077, 0.598], [-3.384, 8.461, 0.598], [-3.384, 11.846, 0.598], [0.0, 1.692, 0.598], [0.0, 5.077, 0.598], [0.0, 8.461, 0.598], [-1.692, 1.692, 1.795], [-1.692, 5.077, 1.795], [-1.692, 8.461, 1.795], [-5.077, 5.077, 1.795], [-5.077, 8.461, 1.795], [1.692, 5.077, 1.795], [-1.692, 3.384, 2.992], [-1.692, 6.769, 2.992], [-1.692, 10.154, 2.992], [-5.077, 6.769, 2.992], [-5.077, 10.154, 2.992], [1.692, 6.769, 2.992], [-6.773, 6.77, 4.19], [-0.0, 3.385, 4.184], [0.003, 6.769, 4.19], [-3.388, 3.385, 4.19], [-3.385, 6.769, 4.184], [-3.381, 10.154, 4.19], [0.004, 1.697, 5.383], [-0.005, 5.072, 5.382], [-0.001, 8.462, 5.39], [-3.381, 5.082, 5.383], [-3.389, 8.457, 5.382], [-3.385, 11.847, 5.39], [-1.706, 8.444, 6.579], [-5.066, 5.096, 6.579], [-1.681, 1.712, 6.578], [1.678, 5.059, 6.578], [-1.693, 5.077, 6.585], [-5.077, 8.461, 6.585], [-1.695, 10.156, 7.728], [1.689, 6.771, 7.728], [-1.683, 3.407, 7.81], [-5.067, 6.792, 7.81], [-1.703, 6.747, 7.806], [-5.088, 10.132, 7.806], [3.354, 6.756, 8.931], [-0.031, 10.141, 8.932], [0.023, 6.783, 8.935], [-3.361, 10.168, 8.935], [-3.382, 6.768, 9.082], [0.002, 3.384, 9.082], [-3.395, 11.85, 10.112], [-0.011, 8.465, 10.112], [-0.176, 1.603, 10.222], [-3.561, 4.987, 10.222], [-3.205, 8.552, 10.226], [0.18, 5.168, 10.226], [-1.939, 11.594, 12.012], [1.446, 8.209, 12.012], [1.94, 5.339, 12.024], [-1.444, 8.723, 12.024], [-0.727, 6.016, 12.3], [-4.112, 9.4, 12.3], [-2.66, 4.148, 12.299], [-6.045, 7.533, 12.299], [-3.405, 6.782, 12.329], [-0.021, 3.397, 12.329], [-0.937, 10.323, 14.323], [2.448, 6.939, 14.323], [-0.222, 7.663, 14.334], [-3.607, 11.047, 14.334], [-4.995, 6.266, 14.396], [-1.611, 2.882, 14.396], [-2.916, 8.352, 14.42], [0.469, 4.967, 14.42], [1.11, 2.292, 14.455], [-2.274, 5.676, 14.455], [0.929, 6.529, 16.532], [0.245, 9.225, 16.546], [-2.456, 9.914, 16.532], [-1.141, 4.473, 16.55], [-3.842, 5.134, 16.565], [-3.139, 12.609, 16.546], [-1.78, 7.215, 16.555], [-4.526, 7.858, 16.55], [-0.458, 1.75, 16.565], [1.605, 3.83, 16.555], [1.377, 8.086, 18.734], [-2.679, 4.026, 18.73], [-2.007, 11.471, 18.733], [-0.66, 6.066, 18.733], [-3.341, 6.751, 18.726], [-6.064, 7.411, 18.73], [-1.35, 8.776, 18.73], [-4.044, 9.451, 18.733], [0.044, 3.366, 18.726], [2.034, 5.391, 18.73], [-1.542, 2.903, 20.92], [-2.252, 5.572, 20.889], [-4.926, 6.288, 20.92], [-0.166, 7.647, 20.899], [-2.903, 8.278, 20.908], [-5.637, 8.957, 20.889], [-0.854, 10.364, 20.921], [-3.551, 11.032, 20.899], [0.482, 4.894, 20.908], [2.531, 6.979, 20.921]]}}], "notes_on_the_results": {"notes": ["in cell 2 the two interfaces together are rich in the semiconductor's anions, as the search could choose among a face's endings and add atoms; a real contact with fewer to draw on could have another barrier", "the search could add or remove atoms at the chemical potentials given, as if from a reservoir, and the interface energy includes what that gained; had the two crystals been their only source, with pure elements left over, the same cells would give 1.38 J/m², or less if those elements reacted in turn"]}, "run_times": ["structure search with the learned potential PET-MAD, 3 runs (157 to 172 atoms): 1,000 to 1,163 s each on 16 vCPUs (AMD EPYC).", "r²SCAN relaxation in our DFT code, 2 runs (157 to 172 atoms): 157 to 255 s each on 16 vCPUs (AMD EPYC, Intel Xeon).", "r²SCAN single point in our DFT code (157 atoms): 1,855 s on 16 vCPUs (AMD EPYC).", "r²SCAN single point in our DFT code (172 atoms): 337 s on 16 vCPUs (AMD EPYC)."]}